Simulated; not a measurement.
{"reaction": "[Ru(H₂O)₆]³⁺ + P₂O₇⁴⁻ ⇌ [Ru(P₂O₇)(H₂O)₄]⁻ + 2 H₂O", "what": "Binding of P₂O₇⁴⁻, to give Ru(III) with 1 × pyrophosphate, at a net charge of −1", "ligand": {"name": "pyrophosphate", "as_a_neutral_molecule": "H₄P₂O₇", "SMILES_without_its_movable_protons,_and_with_its_donors_numbered": "[O-:1]P([O-:2])(=[O:3])OP([O-:4])([O-:5])=[O:6]"}, "about": "An equilibrium in water at 25 °C and infinite dilution, of the sort that decides what wet etches, cleans and polishes dissolve and keep in solution. A complex here has one central atom, and is given in its lowest form found, with whatever number of bound waters that has. Ions and ligands are crossed to fill series, so many of these species would really precipitate, polymerise or react further, or form too slowly to be seen, and none of that is considered.", "series": ["Binding of P₂O₇⁴⁻, to give M(III) with 1 × pyrophosphate, at a net charge of −1", "Binding of L, with a charge of −4, to give Ru(III) with 1 × L, at a net charge of −1", "Binding of P₂O₇⁴⁻, to give Ru(III) with n × pyrophosphate, at a net charge of +3 − 4n"], "method": {"solvent": "There are two models of the water, both inside a continuum. The fuller one gives each solute 12 explicit outer waters, beyond any that are bound to its centre. The other has no outer waters. The continuum has no hydrogen bonds, and hydrates small or highly charged ions too weakly, so without outer waters a reaction that neutralises charge is often too favourable by many powers of ten.", "structures": "The learned potential OrbMol-v2, with a cheap continuum and corrections from DFT, searched the number of bound waters, the donors, the protons' places, the shape and the conformation. The lowest forms were then relaxed in B3LYP-D4 by PySCF, in C-PCM water with SMD's radii, with def2-SVP on H to F, def2-TZVP on heavier atoms (less the main groups' f functions), and diffuse functions on N, chalcogens and halogens. They were ranked by their free energy in ωB97M-V, the main method, less 8 kJ/mol for each bound water, which is our estimate of its gain from outer waters. The lowest was given outer waters, as were any close second and any likely form with one or two more bound waters, which may last only among outer ones. The lowest of those was then taken, by that method and the potential's vibrations, or by DFT's own where those were in doubt. It's used in every method. The model with no outer waters uses the form from which that cluster was begun, which needn't be its own lowest. Except under its clusters, a species is described below as it is with no outer waters.", "outer_waters": "The learned potential searched about 250 arrangements of the outer waters on that form, and B3LYP-D4 relaxed the whole of the likeliest cluster in which the solute keeps its protons and ligands. Its vibrations are from one-sided differences of DFT's forces, less the potential's estimate of their anharmonic error. A solute X has the chemical potential of X(H₂O)₁₂, less that of (H₂O)₁₂ at a twelfth of the liquid's concentration. One minimum so stands for the liquid's many arrangements. Bound waters may come off as it relaxes, which leaves more than 12 outer ones, and those further ones are subtracted at water's own chemical potential. The solute's conformation isn't searched again among the waters, so it may keep an inner hydrogen bond that they would really open. A free ligand, or an ion with only water's ligands, usually has the mean of two or three independent searches. Any CCSD(T) value with outer waters is ωB97M-V's, plus what CCSD(T) changes in the reaction without them, in which each proton is for this counted as H₃O⁺ less H₂O. There is none if a species has another form among the waters.", "free_energies": "All methods share the terms for nuclear motion: a rigid rotor with B3LYP-D4's unscaled harmonic vibrations, from differences of its forces, with Grimme's free-rotor entropy for modes under about 100 cm⁻¹. Small imaginary wavenumbers, which waters' nearly free turns often give, count as real. The terms include the spin's multiplicity and the symmetry number, which for a complex and its clusters is that of its donors on the nearest ideal polyhedron, halved if it's chiral and its ligand isn't. A linear complex has the whole molecule's, if that is larger. Other forms, conformers and orbital degeneracy aren't counted. Solutes are at 1 mol/L, and water is the pure liquid.", "stand_ins": "So it searched again, with a closed-shell element standing in for the centre, for the forms and outer waters of [Ru(P₂O₇)(H₂O)₄]⁻. DFT relaxed both results with the real element, and the second was taken if it was clearly lower or a new form.", "energies": "Final energies are single points by PySCF, in the def2-TZVPD basis with density fitting, in SMD's continuum of water at 25 °C, with SMD18's radii for Br and I and at least 2 Å for each metal. Elements past Kr have def2's scalar-relativistic core potentials, and there is no other relativity, no spin–orbit coupling and no counterpoise correction. The second continuum is C-PCM, with 1.2 times the van der Waals radii (1.32 Å for H, and at least 2.4 Å for metals) and no surface tensions. The values in a vacuum are on the same structures. There most ions with two or more negative charges don't bind their last electrons, which only the basis holds in. Open shells are unrestricted. Several fillings of the centre's open shell were tried where its levels lie close.", "water": "With outer waters, a water molecule's chemical potential is the step from (H₂O)₁₂ to (H₂O)₁₃, by the means of about 16 searches of each. Without them, it's that of one molecule in the continuum, at 55.34 mol/L.", "properties": "Charges, spins and Wiberg's bond orders are of ωB97M-V's orbitals in SMD, in intrinsic atomic orbitals that are built on the free atoms' Hartree–Fock orbitals. The frontier levels are that calculation's too, where the lowest empty one is often a diffuse state, and the dipole is about the centre of mass.", "tests": "Of 464 species that were searched again with twice the starts, 13 came out over 14 kJ/mol lower with outer waters, which is 2.5 powers of ten in a constant, and 13 as much higher. The largest fall was 25 kJ/mol. Of 925 searches of outer waters on ions that had several, 1 ended over 25 kJ/mol above their middle one, or the lower of two. Such a stray is left out, but wouldn't be noticed in a complex with a ligand, which nearly always has only one. In 189 reactions with no outer waters, ωB97M-V/def2-QZVPPD was 2.9 kJ/mol from the main method on average (4.2% of their free energies' mean size). In 189 reactions with no outer waters, ωB97M-V by Psi4 was 0.9 kJ/mol from the main method on average (1.3% of their free energies' mean size).", "runs": "The runs below include those on rival forms, whose warnings needn't apply to the forms that are used."}, "results": [{"model": "with 12 outer waters", "equation": "[Ru(H₂O)₆]³⁺ + P₂O₇⁴⁻ ⇌ [Ru(P₂O₇)(H₂O)₄]⁻ + 2 H₂O", "known_error": "Against 553 binding constants that were measured, or follow from measured constants, ωB97M-V's values with 12 outer waters were 2.5 powers of ten off on average (50% of their mean size), with a mean error of +1.8. The other methods' average misses were: PBE0-D3(BJ) 3.3, r²SCAN-D4 2.9, CCSD(T) 2.5 (on 131). Between like-charged cases that differ only in the ion or the ligand, the 2741 changes were off by 67% of their measured mean size, and 92% of the 1754 of a power of ten or more had the right sign. Within one oxidation state, the 2708 changes were off by 67% of their measured mean size, and 92% of the 1736 of a power of ten or more had the right sign. The check of ωB97M-V, whose marks were 2 powers of ten, 50% and 85%, was missed. For the 172 with a ligand that we class, like this one, as binding by two donors, the mean error was +2.3, with a standard deviation of 1.8. For the 6 with this case's charges, the mean error was +11.4, with a standard deviation of 2.8. For the 2 with this ligand, the mean error was +4.5. Too few have this ion to give an error for those.", "scatter": "Independent searches of one solute's outer waters scatter by about 6 kJ/mol, which here is a standard deviation of about 1.3 in the value.", "log₁₀ K of binding": {"ωB97M-V": 19.2, "PBE0-D3(BJ)": 19.7, "r²SCAN-D4": 18.7}, "agreement": "The 3 methods agree in sign, and span 1.0, or 5% of ωB97M-V's value. They share the structures and the model of the water, whose errors aren't in that spread."}, {"model": "with no outer waters", "equation": "[Ru(H₂O)₆]³⁺ + P₂O₇⁴⁻ ⇌ [Ru(P₂O₇)(H₂O)₄]⁻ + 2 H₂O", "known_error": "Against 553 binding constants that were measured, or follow from measured constants, ωB97M-V's values with no outer waters were 9.3 powers of ten off on average (185% of their mean size), with a mean error of +9.3. The other methods' average misses were: PBE0-D3(BJ) 10.0, r²SCAN-D4 10.1, LC-ωPBE-D3(BJ) 10.4, CCSD(T) 9.1 (on 188). Between like-charged cases that differ only in the ion or the ligand, the 2741 changes were off by 121% of their measured mean size, and 93% of the 1754 of a power of ten or more had the right sign. Within one oxidation state, the 2708 changes were off by 120% of their measured mean size, and 93% of the 1736 of a power of ten or more had the right sign. The check of ωB97M-V, whose marks were 2 powers of ten, 50% and 85%, was missed. For the 172 with a ligand that we class, like this one, as binding by two donors, the mean error was +9.8, with a standard deviation of 4.6. For the 6 with this case's charges, the mean error was +37.6, with a standard deviation of 11.6. For the 2 with this ligand, the mean error was +19.2. Too few have this ion to give an error for those.", "log₁₀ K of binding": {"ωB97M-V": 48.9, "PBE0-D3(BJ)": 51.3, "r²SCAN-D4": 52.1, "LC-ωPBE-D3(BJ)": 49.3}, "agreement": "The 4 methods agree in sign, and span 3.2, or 7% of ωB97M-V's value. They share the structures and the model of the water, whose errors aren't in that spread.", "in_another_continuum": {"ωB97M-V in C-PCM": 76.2}}], "free_energy's_parts_kJ_per_mol": {"ωB97M-V energy in a vacuum": -4805.1, "ωB97M-V SMD solvation": 4544.4, "B3LYP-D4 nuclear motion, with spin and symmetry": -18.3, "total with no outer waters": -279.0, "ωB97M-V change to the model with outer waters": 169.1, "total with 12 outer waters": -109.8}, "species": [{"species": "[Ru(H₂O)₆]³⁺", "spin": "doublet", "spins_tried": ["doublet"], "ωB97M-V_⟨S²⟩": 0.752, "coordination_number": 6, "shape": "octahedral", "bonds_to_the_centre": [{"donor": "H₂O", "B3LYP-D4_lengths_Å": [2.025, 2.026, 2.033, 2.034, 2.084, 2.084], "ωB97M-V_bond_orders": [0.41, 0.41, 0.41, 0.41, 0.35, 0.35]}], "ωB97M-V_charges_e": {"Ru": 1.47, "H₂O, on average": 0.26}, "ωB97M-V_spin_on_the_centre": 0.92, "most_positive_proton": {"on": "O", "ωB97M-V_charge_e": 0.459, "B3LYP-D4_bond_length_Å": 0.975}, "ωB97M-V_levels_eV": {"highest filled": -10.667, "lowest empty": -1.834}, "ωB97M-V_dipole_D": 0.03, "ωB97M-V_SMD_solvation_energy_kJ_per_mol": -1990.6, "B3LYP-D4_zero_point_energy_kJ_per_mol": 409.2, "symmetry_number": 24, "searched": {"relaxations by the learned potential": 396, "constitutions ranked by DFT": 6, "forms that DFT began to relax": 10}, "its_clusters_with_outer_waters": [{"hydrogen_bonds_given_to_the_outer_waters": 12, "hydrogen_bonds_taken_from_them": 2, "ωB97M-V_charge_on_them_e": 0.99, "B3LYP-D4_bonds_to_the_centre_Å": {"H₂O": [2.018, 2.02, 2.039, 2.05, 2.105, 2.11]}, "ωB97M-V_chemical_potential_less_that_with_no_outer_waters_kJ_per_mol": -108.7}, {"hydrogen_bonds_given_to_the_outer_waters": 12, "hydrogen_bonds_taken_from_them": 2, "ωB97M-V_charge_on_them_e": 0.98, "B3LYP-D4_bonds_to_the_centre_Å": {"H₂O": [2.026, 2.027, 2.041, 2.057, 2.096, 2.103]}, "ωB97M-V_chemical_potential_less_that_with_no_outer_waters_kJ_per_mol": -104.3}, {"hydrogen_bonds_given_to_the_outer_waters": 12, "hydrogen_bonds_taken_from_them": 2, "ωB97M-V_charge_on_them_e": 1.02, "B3LYP-D4_bonds_to_the_centre_Å": {"H₂O": [2.021, 2.027, 2.031, 2.058, 2.094, 2.121]}, "ωB97M-V_chemical_potential_less_that_with_no_outer_waters_kJ_per_mol": -104.6}]}, {"species": "P₂O₇⁴⁻", "spin": "singlet", "ωB97M-V_most_negative_donor's_charge_e": -1.22, "ωB97M-V_levels_eV": {"highest filled": -8.695, "lowest empty": 1.201}, "ωB97M-V_dipole_D": 1.78, "ωB97M-V_SMD_solvation_energy_kJ_per_mol": -3196.1, "B3LYP-D4_zero_point_energy_kJ_per_mol": 72.6, "symmetry_number": 2, "searched": {"relaxations by the learned potential": 220, "constitutions ranked by DFT": 1, "forms that DFT began to relax": 5}, "its_clusters_with_outer_waters": [{"hydrogen_bonds_given_to_the_outer_waters": 0, "hydrogen_bonds_taken_from_them": 14, "ωB97M-V_charge_on_them_e": -1.09, "ωB97M-V_chemical_potential_less_that_with_no_outer_waters_kJ_per_mol": -116.8}, {"hydrogen_bonds_given_to_the_outer_waters": 0, "hydrogen_bonds_taken_from_them": 16, "ωB97M-V_charge_on_them_e": -1.15, "ωB97M-V_chemical_potential_less_that_with_no_outer_waters_kJ_per_mol": -116.4}, {"hydrogen_bonds_given_to_the_outer_waters": 0, "hydrogen_bonds_taken_from_them": 14, "ωB97M-V_charge_on_them_e": -1.08, "ωB97M-V_chemical_potential_less_that_with_no_outer_waters_kJ_per_mol": -119.3}]}, {"species": "[Ru(P₂O₇)(H₂O)₄]⁻", "spin": "doublet", "spins_tried": ["doublet", "quartet"], "ωB97M-V_⟨S²⟩": 0.753, "coordination_number": 6, "shape": "octahedral", "opposite_each_other": ["H₂O and H₂O", "H₂O and phosphoryl O of P₂O₇", "H₂O and phosphoryl O of P₂O₇"], "bonds_to_the_centre": [{"donor": "phosphoryl O of P₂O₇", "B3LYP-D4_lengths_Å": [1.984, 2.006], "ωB97M-V_bond_orders": [0.56, 0.51]}, {"donor": "H₂O", "B3LYP-D4_lengths_Å": [2.092, 2.093, 2.096, 2.106], "ωB97M-V_bond_orders": [0.35, 0.35, 0.31, 0.3]}], "ωB97M-V_charges_e": {"Ru": 1.36, "P₂O₇": -2.97, "H₂O, on average": 0.15}, "ωB97M-V_spin_on_the_centre": 0.91, "most_positive_proton": {"on": "O", "ωB97M-V_charge_e": 0.446, "B3LYP-D4_bond_length_Å": 0.973}, "ωB97M-V_levels_eV": {"highest filled": -9.124, "lowest empty": -0.706}, "ωB97M-V_dipole_D": 33.11, "ωB97M-V_SMD_solvation_energy_kJ_per_mol": -580.7, "B3LYP-D4_zero_point_energy_kJ_per_mol": 350.3, "symmetry_number": 2, "searched": {"relaxations by the learned potential": 1584, "constitutions ranked by DFT": 192, "forms that DFT began to relax": 53}, "other_forms": [{"form": "[Ru(HP₂O₇)(OH)(H₂O)₃]⁻", "spin": "doublet", "shape": "octahedral", "donors": {"phosphoryl O of HP₂O₇": 2, "H₂O": 3, "OH": 1}, "the_ligands'_movable_protons_are_on": {"phosphoryl O": 1}, "free_energy_above_it_with_no_outer_waters_kJ_per_mol": {"ωB97M-V": -4.0, "PBE0-D3(BJ)": -4.2, "r²SCAN-D4": -6.2, "LC-ωPBE-D3(BJ)": -3.5}}, {"form": "[Ru(H₂P₂O₇)(OH)₂(H₂O)₂]⁻", "spin": "doublet", "shape": "octahedral", "donors": {"phosphoryl O of H₂P₂O₇": 2, "H₂O": 2, "OH": 2}, "the_ligands'_movable_protons_are_on": {"phosphoryl O": 2}, "free_energy_above_it_with_no_outer_waters_kJ_per_mol": {"ωB97M-V": 2.4, "PBE0-D3(BJ)": 0.1, "r²SCAN-D4": -3.8, "LC-ωPBE-D3(BJ)": 1.8}}], "B3LYP-D4_harmonic_wavenumbers_cm⁻¹": "70 104 110 116 140 146 152 156 180 198 202 215 250 260 269 297 303 326 363 377 388 415 421 436 462 478 485 490 501 516 524 567 596 611 692 727 738 782 805 819 904 933 1011 1039 1092 1114 1179 1191 1587 1592 1595 1600 2736 2749 3717 3719 3768 3770 3793 3793", "B3LYP-D4_atoms_Å": "Ru 0.000 0.000 0.000; O 0.610 0.478 -1.850; P 0.395 -0.510 -3.051; O 0.921 0.056 -4.328; O 0.857 -1.906 -2.669; O -1.239 -0.572 -3.197; P -2.345 -0.365 -2.010; O -1.604 -0.912 -0.729; O -3.521 -1.216 -2.358; O -2.584 1.128 -1.869; O 1.015 -1.827 -0.116; O -0.981 1.848 -0.011; O 1.689 0.933 0.818; O -0.581 -0.451 1.973; H 0.552 -2.550 0.339; H 0.997 -2.041 -1.115; H -1.690 1.727 -0.738; H -1.454 2.042 0.815; H 2.454 0.358 0.993; H 2.025 1.696 0.316; H -0.853 -1.373 2.124; H -1.292 0.103 2.340", "forms_compared_with_outer_waters": {"about": "Each is from its own search, and as DFT left it. Their free energies are by ωB97M-V and the learned potential's vibrations, and are unsure by about 10 kJ/mol. ", "forms": [{"form": "[Ru(P₂O₇)(H₂O)₄]⁻", "spin": "doublet", "shape": "octahedral", "donors": {"phosphoryl O of P₂O₇": 2, "H₂O": 4}, "free_energy_kJ_per_mol": 0}, {"form": "[Ru(HP₂O₇)(OH)(H₂O)₃]⁻", "spin": "doublet", "shape": "octahedral", "donors": {"phosphoryl O of HP₂O₇": 2, "H₂O": 3, "OH": 1}, "the_ligands'_movable_protons_are_on": {"phosphoryl O": 1}, "free_energy_kJ_per_mol": 25}]}, "its_clusters_with_outer_waters": [{"hydrogen_bonds_given_to_the_outer_waters": 6, "hydrogen_bonds_taken_from_them": 10, "ωB97M-V_charge_on_them_e": -0.06, "B3LYP-D4_bonds_to_the_centre_Å": {"phosphoryl O of P₂O₇": [1.987, 2.024], "H₂O": [2.077, 2.088, 2.097, 2.107]}, "ωB97M-V_chemical_potential_less_that_with_no_outer_waters_kJ_per_mol": -72.3}], "the_first_cluster's_B3LYP-D4_atoms_Å": "Ru 0.000 0.000 0.000; O 0.409 -0.050 -1.982; P -0.302 -1.049 -2.948; O 0.157 -0.844 -4.362; O -0.209 -2.465 -2.405; O -1.867 -0.604 -2.898; P -2.696 -0.033 -1.610; O -1.882 -0.517 -0.375; O -4.037 -0.705 -1.622; O -2.669 1.483 -1.706; O 0.356 -2.069 0.178; O -0.410 2.036 -0.293; O 1.995 0.489 0.374; O -0.445 0.108 2.026; H -0.366 -2.534 0.714; H 0.200 -2.396 -0.752; H -1.251 2.066 -0.820; H -0.580 2.494 0.565; H 2.559 -0.329 0.426; H 2.346 1.025 -0.388; H -0.546 1.048 2.314; H -1.302 -0.357 2.265; O 0.688 1.761 -4.950; H 0.518 0.804 -4.763; H 1.483 1.970 -4.436; O -2.641 -3.482 -1.330; H -3.249 -2.726 -1.429; H -1.807 -3.173 -1.752; O -2.740 -1.123 2.556; H -3.510 -0.752 2.039; H -3.036 -1.189 3.476; O 2.951 -1.309 -4.463; H 1.999 -1.086 -4.530; H 2.966 -1.947 -3.716; O -4.780 -0.120 1.095; H -4.549 0.835 1.005; H -4.648 -0.462 0.184; O -1.524 3.004 -3.736; H -1.888 2.399 -3.053; H -0.748 2.540 -4.120; O -0.670 2.812 2.313; H 0.071 3.304 2.702; H -1.471 3.212 2.689; O -1.652 -3.327 1.290; H -2.132 -2.609 1.763; H -2.111 -3.424 0.422; O 2.591 -3.130 -2.335; H 2.865 -2.758 -1.474; H 1.620 -2.994 -2.362; O 2.520 1.650 -2.009; H 2.217 2.570 -2.043; H 1.729 1.111 -2.245; O 3.058 -1.974 0.297; H 2.130 -2.255 0.465; H 3.600 -2.392 0.983; O -3.929 2.495 0.550; H -3.206 2.735 1.149; H -3.478 2.215 -0.283"}], "run_times": ["a search by a learned potential (OrbMol-v2, with a cheap continuum), with single points by B3LYP-D4 in C-PCM water in PySCF, 3 runs (3 to 19 atoms): 18 to 195 s each on 8 vCPUs (AMD EPYC).", "relaxation of the likeliest forms by B3LYP-D4 in C-PCM water, in PySCF, 3 runs (9 to 19 atoms): 200 to 863 s each on 8 vCPUs (AMD EPYC).", "a search by a learned potential (OrbMol-v2, with a cheap continuum), with single points and forces by B3LYP-D4 in C-PCM water in PySCF (19 atoms): 160 s on 8 vCPUs (Intel Xeon).", "relaxation of the likeliest forms by B3LYP-D4 in C-PCM water, in PySCF (3 atoms): 17 s on 4 vCPUs (AMD EPYC).", "vibrations by B3LYP-D4 in C-PCM water, in PySCF, 2 runs (3 to 9 atoms): 5 to 274 s each on 4 vCPUs (AMD EPYC).", "def2-TZVPD single points in PySCF, in four functionals in SMD water, and in ωB97M-V also in C-PCM and a vacuum, 11 runs (3 to 19 atoms): 11 to 1,225 s each on 4 vCPUs (AMD EPYC, Intel Xeon).", "vibrations by B3LYP-D4 in C-PCM water, in PySCF, 4 runs (19 to 22 atoms): 388 to 1,603 s each on 16 vCPUs (AMD EPYC).", "a search of outer waters by a learned potential (OrbMol-v2, with a cheap continuum), 8 runs (45 to 58 atoms): 680 to 1,973 s each on 32 vCPUs (AMD EPYC, Intel Xeon).", "relaxation with outer waters by B3LYP-D4 in C-PCM water, in PySCF, 6 runs (45 to 55 atoms): 872 to 1,776 s each on 16 vCPUs (AMD EPYC, Intel Xeon).", "vibrations with outer waters by B3LYP-D4 in C-PCM water, in PySCF, 20 runs (45 to 58 atoms): 1,165 to 3,599 s each on 32 vCPUs (AMD EPYC).", "def2-TZVPD single points in PySCF, in three functionals in SMD water, 6 runs (45 to 55 atoms): 686 to 2,246 s each on 16 vCPUs (AMD EPYC, Intel Xeon).", "a search by a learned potential (OrbMol-v2, with a cheap continuum), with single points by B3LYP-D4 in C-PCM water in PySCF (9 atoms): 36 s on 16 vCPUs (Intel Xeon).", "a search by a learned potential (OrbMol-v2, with a cheap continuum), with single points and forces by B3LYP-D4 in C-PCM water in PySCF, 4 runs (25 atoms): 1,233 to 1,985 s each on 16 vCPUs (AMD EPYC).", "relaxation of the likeliest forms by B3LYP-D4 in C-PCM water, in PySCF, 6 runs (22 to 25 atoms): 1,918 to 3,615 s each on 16 vCPUs (AMD EPYC, Intel Xeon).", "a search by a learned potential (OrbMol-v2, with a cheap continuum and a closed-shell stand-in for the centre), with single points and forces by B3LYP-D4 in C-PCM water in PySCF, 2 runs (25 atoms): 1,736 to 2,191 s each on 16 vCPUs (AMD EPYC).", "def2-TZVPD single points in PySCF, in four functionals in SMD water, and in ωB97M-V also in C-PCM and a vacuum, 13 runs (22 to 25 atoms): 787 to 1,107 s each on 8 vCPUs (AMD EPYC, Intel Xeon).", "relaxation with outer waters by B3LYP-D4 in C-PCM water, in PySCF, 4 runs (58 atoms): 2,446 to 4,201 s each on 32 vCPUs (AMD EPYC, Intel Xeon).", "a search of outer waters by a learned potential (OrbMol-v2, with a cheap continuum), with a closed-shell stand-in for the centre, 2 runs (58 atoms): 1,653 to 1,655 s each on 32 vCPUs (AMD EPYC).", "def2-TZVPD single points in PySCF, in three functionals in SMD water, 2 runs (58 atoms): 1,629 to 1,927 s each on 32 vCPUs (AMD EPYC, Intel Xeon)."]}